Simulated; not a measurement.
{"formula": "MoPd3", "space_group": "R-3m", "property": "orbital make-up of the electronic states", "method": {"name": "r²SCAN, with Löwdin's projections of the states", "program": "our DFT code", "known_error": "In our tests on 61 crystals, our DFT code and VASP agreed within 0.05 eV on a centre and 1 point on a share nine times in ten, but another choice of orbitals often changes a share by 10 to 60% of itself, and typically moves a centre by 0.1 eV, or by 0.3 for an early metal's d and 0.7 for a metal's p."}, "notes": ["Our DFT code projects the states on free atoms' orbitals, made orthogonal by Löwdin's method, and our own script averages over energy, so counts and shares are approximate.", "A shell's centre is the mean energy of the middle 80% of its filled states, over all its element's atoms, and its marks are the means around their 10% and 90% points. Its count includes its share of the bonds, so a formally empty shell has one too.", "Energies are from the Fermi level, and states are counted down to −12 eV, or −17 for Mo 4d. A shell may have gaps between its marks, so its centre is a mean and needn't be a level. Weight in a distant band can pull a mark far out, and the centre too.", "Densities of states are of both spins, and are converged to about 5%, except beside narrow peaks and in dips. Those at the Fermi level are averaged over about 0.1 eV, so beside a steep edge they take in its tail.", "The rest of the states lies in shells that aren't named, such as most elements' outer s, or in no orbital, as between the atoms. Most metals' empty p shells aren't projected on, so their neighbours' counts and shares take in part of that weight."], "values": {"filled_shells": {"Mo 4d": {"electrons_per_atom": 5.1, "centre_eV": -2.81, "lower_mark_eV": -5.2, "upper_mark_eV": -0.5}, "Pd 4d": {"electrons_per_atom": 9.3, "centre_eV": -2.98, "lower_mark_eV": -5.0, "upper_mark_eV": -0.9}}, "states_at_the_fermi_level_per_eV_per_atom": 1.17, "mean_states_per_eV_per_atom_in_ranges_from_the_fermi_level": {"−1.5 to 0 eV": 1.25, "−0.3 to 0 eV": 0.82, "0 to 0.3 eV": 0.94, "0 to 1.5 eV": 0.67}, "shares_at_the_fermi_level_percent": {"Pd 4d": 59, "Mo 4d": 33, "the rest": 8}, "states_at_the_fermi_level_per_eV_per_atom_of_its_element": {"Mo 4d": 1.56, "Pd 4d": 0.92}}, "structure": {"cell": {"a": 2.765, "c": 27.141}, "sites": [["Mo", "3a", 0, 0, 0], ["Pd", "3b", 0, 0, 0.5], ["Pd", "6c", 0, 0, 0.252]], "relaxed_in": "r²SCAN", "starting_structure": "a calculated one from the Materials Project"}, "ground_state": {"method": "r²SCAN", "program": "our DFT code", "energy_above_hull_meV_per_atom": 54, "magnetic_order": "none"}, "notes_on_the_results": {"notes": ["Within 1.5 eV of the Fermi level the density of states, per eV and atom and averaged over about 0.1 eV, is highest (1.67) at −0.85 eV. Within 1.5 eV of the Fermi level it is lowest (0.54) at +0.35 eV.", "The remaining notes are on the crystal's structure and ground state.", "Another structure of this formula, one built by analogy with a form of MoNi₃, in space group Pmmn, lies 14 meV per atom below the crystal."]}, "run_times": {"this_property": ["Our DFT code, r²SCAN single point with density of states (4 atoms, 15×15×15 k-mesh, 27×27×27 k-mesh for the density of states): 30 s on 16 vCPUs (AMD EPYC)."]}}